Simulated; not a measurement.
{"formula": "Ba2CePuO6", "space_group": "P2_1/c", "property": "effective masses", "method": {"name": "r²SCAN without spin–orbit coupling or phonons, as the bare bands' conductivity masses, averaged over each edge's carriers at 300 K", "program": "The DFT code and BoltzTraP2 26.3.1"}, "notes": ["A carrier's mass is the harmonic mean over directions.", "The distance to the next band is the least at one k-point, among the states within 0.1 eV of the edge.", "A density-of-states mass is that of one band with both spins which would hold as many carriers.", "The moments are held in their order, which a real crystal may have lost at 300 K. Another order, even of nearly the same energy, can halve or double a heavy mass.", "Values are capped at 50 mₑ. A heavier mass is only rough, and the interpolation's noise can make it far too light.", "In reality an actinide's 5f bands are much changed by spin–orbit coupling and by correlation, which are left out, so the figures for any edge that is made of them are only a rough guide.", "Coordinates of k are in the reciprocal axes of the conventional cell.", "The remaining notes are on the crystal's structure and ground state.", "A partly filled 5f shell has several states in r²SCAN, and a calculation can end in one that is up to 0.1 eV per atom above the lowest, with another gap and another ranking of the magnetic orders.", "r²SCAN puts the filled 5f levels of plutonium too high and the empty ones too low, so the real gap may be much wider than r²SCAN's, as it was by 1.5 to 2 eV in our tests of three dioxides.", "With spin–orbit coupling a gap in r²SCAN is usually too narrow, so it needn't be nearer the real one than the gap without.", "r²SCAN can choose the wrong magnetic order, or give one to a crystal that really has none."], "caution": "Some of these results are doubtful; see the notes after them.", "values": {"electron_mass_mₑ": "over 50", "electron_masses_by_direction_mₑ": {"at 14° from the normal to the ab plane": "over 50", "at 14° from a": "over 50", "along b": "over 50"}, "electron_density_of_states_mass_mₑ": 39, "effective_density_of_conduction_states_at_300_K_per_cm3": 6.2e+21, "conduction_bottom_at": "zone-boundary point k = (0.5, 0.5, −0.5)", "distance_to_the_next_conduction_band_of_its_spin_eV": 0.0, "distance_to_the_conduction_bottom_of_the_other_spin_eV": 0.03, "hole_mass_mₑ": 13, "hole_masses_by_direction_mₑ": {"at 6° from the normal to the ab plane": 6.0, "along b": 29, "at 6° from a": 31}, "hole_density_of_states_mass_mₑ": 7.3, "effective_density_of_valence_states_at_300_K_per_cm3": 4.9e+20, "valence_top_at": "Γ", "distance_to_the_next_valence_band_of_its_spin_eV": 0.0, "distance_to_the_valence_top_of_the_other_spin_eV": 1.67}, "structure": {"cell": {"a": 6.247, "b": 6.199, "c": 10.788, "beta": 125.61}, "sites": [["Ba", "4e", 0.2581, 0.0147, 0.7488], ["Ce", "2a", 0, 0, 0], ["Pu", "2d", 0.5, 0, 0.5], ["O", "4e", 0.1742, 0.0108, 0.2515], ["O", "4e", 0.2781, 0.73, 0.0441], ["O", "4e", 0.3126, 0.2352, 0.0449]], "relaxed_in": "r²SCAN", "starting_structure": "a calculated one from the Alexandria database"}, "ground_state": {"method": "r²SCAN", "program": "dft", "energy_above_hull_meV_per_atom": 0, "magnetic_order": "ferromagnetic", "kind_of_order_is_decided_in_this_method": false}, "notes_on_the_results": {"notes": ["The conduction band comes within 0.02 eV of its bottom at Γ too.", "Electrons, whose edge lies at the zone-boundary point k = (0.5, 0.5, −0.5): 940 mₑ at 14° from the normal to the ab plane, 1100 at 14° from a and 1400 along b, with a harmonic mean of 1100. Their band comes within 0.02 eV of that edge at Γ, where the gap counts as direct. Their density-of-states mass, that of one band with both spins which would hold as many carriers as all their valleys do, is 39.3 mₑ. Two bands of one spin meet at the edge, to within 5 meV. The other spin's edge lies about 0.03 eV higher.", "HSE06 puts the conduction bottom at Γ, so the electrons' masses may differ from these.", "HSE06 puts the valence top at zone-boundary point k = (0, 0.5, 0.5), so the holes' masses may differ from these.", "The gap of these bands, 0.92 eV, is well under HSE06's, 3.00, so their edges may be other states than the real ones, or have other shapes.", "The conduction band may be cerium's 4f, which r²SCAN misplaces.", "The remaining notes are on the crystal's structure and ground state.", "Learned potentials relaxed some other structures of this formula and put them higher, and DFT didn't calculate them, so one may still be lower.", "The ground state's moments on plutonium are the spins alone, without the orbital moments that spin–orbit coupling brings. The real moments on plutonium, and their order, may be quite different, or they may vanish.", "The magnetic order is undecided, since the lowest states are too close to rank with confidence."], "on_the_method": {"known_error": "We have no test on magnets or on bands as narrow as its electrons' and holes', whose masses depend strongly on the functional, and whose real carriers often hop as small polarons."}}, "run_times": {"this_property": ["r²SCAN single point with band energies, 4 runs (20 atoms, 144 k-points, spin-polarised): from 2.6 min (bands at 48 k-points) to 5.2 min (bands at 320 k-points) on 16 vCPUs (Intel Xeon), summing to 15 min.", "BoltzTraP2, band interpolation and Boltzmann transport (20 atoms, 30 bands, 267 irreducible k-points): 9 s on 4 vCPUs (AMD EPYC).", "Together these used 3.9 vCPU-hours."]}}